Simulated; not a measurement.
{"formula": "C26H36N2O4", "space_group": "P-1", "property": "band gap under pressure", "method": {"name": "r²SCAN+rVV10, from cells of slightly less and more volume with the shape and atoms relaxed, at 0 K", "program": "dft", "known_error": "In our tests of r²SCAN on nine mostly stiff crystals without moments, the gap's dE/d ln V was on average 1.0 eV from the measured one and its dE/dP 7 meV per GPa, though a soft crystal's error per GPa can be many times that."}, "notes": ["Its molecules, chains or layers are only weakly bound to one another, so the modulus, and any slope per GPa, is rough.", "The remaining notes are on the crystal's structure and ground state.", "In a crystal of molecules, the gap in r²SCAN+rVV10 was typically 35 to 45% narrower than by G₀W₀ in our tests."], "caution": "Some of these results are doubtful; see the notes after them.", "values": {"gap_slope_with_pressure_meV_per_GPa": -220, "gap_slope_with_log_volume_eV": 2.33, "least_direct_gap_slope_with_log_volume_eV": 2.35, "hydrostatic_bulk_modulus_GPa": 10.6}, "structure": {"cell": {"a": 6.806, "b": 6.771, "c": 12.385, "alpha": 91.41, "beta": 99.03, "gamma": 100.24}, "sites": [["C", "2i", -0.0122, 0.3181, 0.3883], ["C", "2i", 0.0663, 0.1616, 0.7923], ["C", "2i", 0.089, 0.9884, 0.8504], ["C", "2i", 0.0758, 0.2957, 0.0674], ["C", "2i", 0.2094, 0.4474, 0.691], ["C", "2i", 0.2333, 0.2713, 0.7519], ["C", "2i", 0.208, 0.2941, 0.4015], ["C", "2i", 0.2522, 0.1082, 0.46], ["C", "2i", 0.2767, 0.9305, 0.8695], ["C", "2i", 0.2893, 0.3824, 0.0529], ["C", "2i", 0.4204, 0.2071, 0.7706], ["C", "2i", 0.4426, 0.0397, 0.8293], ["C", "2i", 0.4756, 0.0944, 0.4731], ["H", "2i", 0.0274, 0.7303, 0.011], ["H", "2i", 0.0597, 0.6695, 0.5315], ["H", "2i", 0.0181, 0.3952, 0.1211], ["H", "2i", 0.1102, 0.8148, 0.6559], ["H", "2i", 0.0951, 0.6578, 0.2685], ["H", "2i", 0.1621, 0.9737, 0.4136], ["H", "2i", 0.2051, 0.1087, 0.5406], ["H", "2i", 0.2508, 0.2889, 0.3198], ["H", "2i", 0.2961, 0.8, 0.9159], ["H", "2i", 0.2957, 0.5307, 0.0198], ["H", "2i", 0.3434, 0.5294, 0.6616], ["H", "2i", 0.3024, 0.4292, 0.4459], ["H", "2i", 0.3443, 0.2857, -0.0027], ["H", "2i", 0.3904, 0.4, 0.1316], ["H", "2i", 0.4341, 0.7733, 0.478], ["H", "2i", 0.4117, 1.0067, 0.1555], ["H", "2i", 0.4773, 0.9004, 0.6077], ["H", "2i", 0.4526, 0.709, 0.2615], ["O", "2i", 0.0823, 0.108, 0.1174], ["O", "2i", 0.1144, 0.7829, 0.2232], ["N", "2i", 0.0376, 0.5043, 0.6722]], "relaxed_in": "r²SCAN+rVV10", "starting_structure": "a measured one from the Crystallography Open Database"}, "ground_state": {"method": "r²SCAN+rVV10", "program": "dft", "energy_above_hull_meV_per_atom": 149, "band_gap_eV": 2.66, "magnetic_order": "none"}, "notes_on_the_results": {"notes": ["With 2% less and more volume (steps of 0.02 in ln V), and the shape and atoms relaxed, the pressure changes by +0.23 and −0.20 GPa, which is a bulk modulus of 10.6 GPa. Each 1% of volume changes a by 0.27%, b by 0.45% and c by 0.74%, and the angles too.", "The r²SCAN+rVV10 gap changes by −48 meV when squeezed and by +45 meV when stretched, so dE/d ln V is 2.33 eV and dE/dP is −219.7 meV per GPa.", "The gap stays direct, so the least direct gap has nearly the same slope.", "Its elastic constants didn't settle whether the structure is mechanically stable, and these results are for it with its symmetry kept.", "The remaining notes are on the crystal's structure and ground state.", "Its volume ends 7% smaller than in the measured structure from which it began. The calculation leaves out thermal and zero-point expansion."]}, "run_times": {"this_property": ["r²SCAN+rVV10 relaxation in a fixed cell, 11 runs (68 atoms, 80 k-points): from 29 s (1 step) to 2.6 min (8 steps) on 16 vCPUs, summing to 16 min.", "r²SCAN+rVV10 single point with band energies, 3 runs (68 atoms, bands at 62 k-points): from 9 s (18 k-points) to 29 s (24 k-points) on 16 vCPUs, summing to 62 s.", "Together these used 4.5 vCPU-hours."]}}